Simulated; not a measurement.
{"formula": "SrCaMg2Sn2", "space_group": "P3m1", "property": "Seebeck coefficient against doping and temperature", "of": {"carriers": "holes"}, "method": {"name": "Boltzmann equation at a constant relaxation time, on r²SCAN's bands with spin–orbit coupling", "program": "The DFT code and BoltzTraP2 26.3.1", "known_error": "In our tests on six undoped semimetals at 300 K, it had the wrong sign in four, and missed the measured coefficients by 9 to 177 μV/K. In later tests with the DFT code on ScAs and WSi₂, whose bands overlap by over 1 eV, it had the right signs, and missed their small coefficients by up to 7 μV/K. Our only test on a doped crystal whose bands overlap by over 0.1 eV in r²SCAN was Cu₃SbSe₄, which is really a semiconductor, and there it missed measured coefficients by up to 340 μV/K. Our checks add no k-points between the lines that a note describes, so a value can occasionally be off by several times what they show, above all where many bands cross near an edge, as in a supercell."}, "notes": ["Each mass is that of one parabolic band with as many holes and the same conductivity or Seebeck coefficient. Those are of the holes alone, and count the undoped crystal's own among them.", "The values without an axis are for grains of all orientations side by side.", "While one sign of carrier conducts, the coefficient depends on how the relaxation time changes with energy, and not on its length. The second set of values has scattering in proportion to the density of states, which in doped crystals missed measurements by more, nearly always falling short, and sometimes had the wrong sign. Among undoped semimetals it had the measured sign in CoSi, NbP, NbAs, TaAs and ScAs, but on r²SCAN's bands not in Fe₂VAl.", "Doping only moves the Fermi level in the static crystal's bands, which is crude at 10²¹ per cm³. Phonon drag and polarons are left out, and whether the crystal can be so doped or so heated isn't calculated."], "caution": "Some of these results are doubtful; see the notes after them.", "values": {"net_doping_per_cm3": [1e+18, 1e+19, 1e+20, 1e+21], "seebeck_coefficient_microvolt_per_K": {"300 K": [-25, -25, -21, 21], "600 K": [-42, -41, -31, 41], "900 K": [-50, -49, -37, 56]}, "seebeck_coefficient_with_scattering_by_density_of_states_microvolt_per_K": {"300 K": [-15, -14, -8, 0], "600 K": [-19, -18, -9, 0], "900 K": [-22, -22, -15, 2]}, "seebeck_coefficient_by_axis_microvolt_per_K": {"a": {"300 K": [-40, -40, -38, 25], "600 K": [-67, -66, -60, 46], "900 K": [-81, -81, -72, 58]}, "c": {"300 K": [11, 11, 14, 18], "600 K": [23, 23, 28, 35], "900 K": [33, 34, 40, 52]}}, "conductivity_over_relaxation_time_1e18_per_ohm_m_s": {"300 K": [31, 31, 28, 49], "600 K": [33, 33, 31, 49], "900 K": [37, 37, 35, 49]}, "conductivity_over_relaxation_time_by_axis_1e18_per_ohm_m_s": {"a": {"300 K": [33, 33, 28, 41], "600 K": [36, 36, 31, 40], "900 K": [41, 40, 36, 41]}, "c": {"300 K": [26, 27, 28, 66], "600 K": [28, 28, 30, 65], "900 K": [30, 30, 32, 64]}}, "undoped_seebeck_coefficient_microvolt_per_K": {"300 K": -26, "600 K": -42, "900 K": -50}, "undoped_seebeck_coefficient_with_scattering_by_density_of_states_microvolt_per_K": {"300 K": -15, "600 K": -19, "900 K": -22}, "undoped_seebeck_coefficient_by_axis_microvolt_per_K": {"a": {"300 K": -40, "600 K": -67, "900 K": -81}, "c": {"300 K": 11, "600 K": 23, "900 K": 33}}, "undoped_conductivity_over_relaxation_time_1e18_per_ohm_m_s": {"300 K": 31, "600 K": 33, "900 K": 37}, "undoped_conductivity_over_relaxation_time_by_axis_1e18_per_ohm_m_s": {"a": {"300 K": 34, "600 K": 36, "900 K": 41}, "c": {"300 K": 26, "600 K": 28, "900 K": 30}}, "undoped_carriers_of_each_sign_per_cm3": {"300 K": 1.7e+20, "600 K": 1.9e+20, "900 K": 2.2e+20}, "fermi_level_below_the_valence_band_top_eV": {"300 K": [0.27, 0.27, 0.3, 0.63], "600 K": [0.27, 0.28, 0.31, 0.62], "900 K": [0.28, 0.28, 0.31, 0.61]}, "conductivity_mass_in_electron_masses": {"300 K": [0.37, 0.37, 0.38, 0.58], "600 K": [0.39, 0.39, 0.4, 0.58], "900 K": [0.42, 0.42, 0.44, 0.59]}, "seebeck_mass_in_electron_masses": {"300 K": [0.43, 0.43, 0.44, 0.71], "600 K": [0.44, 0.45, 0.46, 0.71], "900 K": [0.48, 0.48, 0.49, 0.72]}, "highest_power_factor_over_relaxation_time_1e10_W_per_m_K2_s": {"300 K": 2.2, "600 K": 8.3, "900 K": 15}, "doping_at_that_power_factor_per_cm3": {"300 K": 1e+21, "600 K": 1e+21, "900 K": 1e+21}, "seebeck_coefficient_at_that_power_factor_microvolt_per_K": {"300 K": 21, "600 K": 41, "900 K": 56}, "overlap_of_these_bands_eV": 0.41}, "structure": {"cell": {"a": 4.947, "c": 8.018}, "sites": [["Sr", "1a", 0, 0, 0], ["Ca", "1a", 0, 0, 0.4978], ["Mg", "1b", "1/3", "2/3", 0.3001], ["Mg", "1c", "2/3", "1/3", 0.7656], ["Sn", "1b", "1/3", "2/3", 0.7003], ["Sn", "1c", "2/3", "1/3", 0.2206]], "relaxed_in": "r²SCAN", "starting_structure": "a calculated one from the Open Quantum Materials Database"}, "ground_state": {"method": "r²SCAN", "program": "dft", "energy_above_hull_meV_per_atom": 50, "magnetic_order": "none"}, "notes_on_the_results": {"notes": ["The undoped crystal's own electrons and holes change the coefficient by 10 μV/K or more up to 10²⁰ per cm³ at 300 K, up to 10²⁰ at 600 K and up to 10²⁰ at 900 K, and the second set's often at heavier doping and lower temperature too. Those values, of which some even have their sign reversed, hang on the overlap, and on giving electrons and holes the same relaxation time. r²SCAN can close a real gap. HSE06 gives these bands no gap.", "The bands have an overlap of 0.41 eV, against an overlap of 0.32 eV without spin–orbit coupling. A narrow gap or an overlap can change much with the method, and these results with it.", "Within 0.3 eV of their top, the valence bands have maxima at a point near k = (0.02, 0.01, 0) (one valley, in one spin–orbit branch) and at Γ (one valley, 0.15 eV lower). Here k is in the reciprocal axes of the conventional cell. Valleys with a barrier of under 15 meV between them count as one. Where the coupling parts the spins, a valley that is named for a point may lie beside it. Where two bands cross, the interpolation can make the crossing look like a valley.", "The sums count the calculated bands' states within 1.2 eV of the band edges, with BoltzTraP2's limit on the Fermi function's argument (fd._FD_XMAX) set to 60. For the second set, our script finds the mean squared velocity at each energy in bins of 0.005 meV, on up to eight randomly shifted k-meshes.", "BoltzTraP2 interpolated the bands from 2,217 k-points that symmetry leaves distinct, and misses further points near the edges by about 1 meV. The crystal's lattice planes lie up to 8.0 Å apart, so each k-point near a band edge was put on a line of 16 across the zone, at right angles to those planes. As a check, the sums were repeated with lines of half as many, and with a Fourier series that is smoother from one line to the next, and on a coarser mesh of the interpolated bands, each time with other random shifts. That changes the given tables of Seebeck coefficients and conductivities by 1% or less, with a coefficient's size taken as at least 86 μV/K and at most 500.", "If the real crystal has a gap, even HSE06 may leave it too narrow or closed, since the structure was relaxed without one, which can move the bonds that set it.", "The undoped values hang on the overlap, and the coefficient above all on the assumption that electrons and holes have the same relaxation time.", "The highest power factor is sought among the dopings of 10¹⁷ to 10²¹ per cm³ that give the coefficient the carriers' own sign, and leave the Fermi level within 0.5 eV of the overlap. At 300, 600 and 900 K it is still rising at one of those limits. At 300, 600 and 900 K its coefficient is under 100 μV/K in size, so the carriers' own conduction of heat would leave a poor thermoelectric."]}, "run_times": {"this_property": ["r²SCAN+SOC single point with band energies, 4 runs (6 atoms, 375 k-points): from 27 s (bands at 38 k-points) to 76 s (bands at 258 k-points) on 16 vCPUs, summing to 2.9 min.", "r²SCAN+SOC single point with band energies, 7 runs (6 atoms, 375 k-points): from 1.8 min (bands at 222 k-points) to 6.3 min (bands at 223 k-points) on 4 vCPUs (Intel Xeon), summing to 28 min.", "BoltzTraP2, band interpolation and Boltzmann transport, 4 runs (6 atoms, 14 bands): from 42 s to 2.7 min (both of those: 2,217 irreducible k-points) on 4 vCPUs, summing to 6.5 min.", "BoltzTraP2, band interpolation and search for valleys (6 atoms, 14 bands, 665 irreducible k-points): 31 s on 4 vCPUs (AMD EPYC).", "Together these used 3.1 vCPU-hours."]}}